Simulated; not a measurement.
{"formula": "Cm5Tc2O12", "space_group": "C2/m", "property": "relaxed structure and formation energy", "method": {"name": "r²SCAN", "program": "dft", "known_error": "On compounds of Pa to Cm in our tests, with or without rVV10, it missed over 50 measured formation enthalpies by 0.07 to 0.08 eV per atom and 147 volumes by 2.2% on average."}, "notes": ["DFT took every step of the relaxation. No distortion of lower symmetry was looked for, except any that an order of spins or orbitals brings, so the crystal may be unstable against one.", "The values with spin–orbit coupling rest on a further run, with no atom moved and the spins started along c. All the others leave it out. With Pa to Cm we haven't tested the coupling's effect on the formation energy against measurement, and it can differ much between functionals and between programs.", "The hull is built from a list of measured and predicted phases of these elements, in the same method. Most of those were relaxed by a learned potential and then loosely by DFT, which in a few left the potential's cell as it was.", "In our tests the cohesive energies of 22 transition metals missed by 0.4 eV per atom on average, and a compound carries its elements' errors in proportion.", "In our tests the cohesive energies of Th to Cm missed by up to 1 eV per atom.", "The density takes Tc's mass number as 98.", "The density takes Cm's mass number as 247.", "A label such as Cm1 counts that element's sites, in the structure's order.", "Our list of phases has no other structure of this formula, so none was compared.", "Nearly all the compounds of Cm from which the hull is built are copies of like elements' compounds, so a missing competing phase is likelier than usual.", "Its gap is called direct or indirect in the zone of the magnetic cell, which is twice as large as the crystal's primitive cell and folds its bands.", "Its band edges weren't searched for again with spin–orbit coupling, so its gap with that may be too wide. Its two gaps alone don't show whether spin–orbit coupling has inverted the bands.", "With spin–orbit coupling a gap in r²SCAN is usually too narrow, unless the bands are inverted, so it needn't be nearer the real one than the gap without.", "r²SCAN can choose the wrong magnetic order, or give one to a crystal that really has none."], "caution": "Some of these results are doubtful; see the notes after them.", "values": {"formation_energy_eV_per_atom": -2.956, "energy_above_hull_meV_per_atom": 0, "cohesive_energy_eV_per_atom": 6.4, "band_gap_eV": 0.19, "gap_is_direct": true, "least_direct_gap_eV": 0.19, "density_g_per_cm3": 10.07, "volume_Å3_per_atom": 14.09, "magnetic_order": "antiferromagnetic", "kind_of_order_is_decided_in_this_method": true, "net_moment_μB_per_formula_unit": 0.0, "formation_energy_with_spin_orbit_eV_per_atom": -2.941, "band_gap_with_spin_orbit_eV": 0.09, "dimensions_of_bonding": 3, "is_polar": false, "nearest_neighbours_Å": {"Tc–O": 1.95, "Cm–O": 2.33}, "neighbours": {"Cm1": "6 O (2 at 2.33 and 4 at 2.37 Å) [CmO₆ octahedron, angles 75 to 105°]", "Cm2 and Cm3": "7 O at 2.33 to 2.50 Å", "Tc": "6 O (2 at 1.95, 2 at 1.97 and 2 at 2.06 Å) and 1 Tc at 2.56 Å [TcO₆ octahedron, angles 78 to 99°]", "O1": "2 Tc at 1.97 Å (81° apart) and 1 Cm at 2.33 Å", "O2": "2 Tc at 2.06 Å (102° apart) and 2 Cm at 2.40 and 2.43 Å", "O3": "4 Cm at 2.34 to 2.38 Å", "O4": "1 Tc at 1.95 Å and 3 Cm (1 at 2.33, 1 at 2.49 and 1 at 2.50 Å)"}, "shortest_distances_of_other_pairs_Å": {"Cm–Tc": 3.44, "Cm–Cm": 3.65}, "lowest_mixture_of_other_formulas": [{"formula": "Cm3TcO7", "space_group": "Cmcm", "share_of_atoms": 0.579, "formation_energy_eV_per_atom": -2.955, "structure_is_by_analogy": true}, {"formula": "Cm2Tc2O7", "space_group": "Fd-3m", "share_of_atoms": 0.289, "formation_energy_eV_per_atom": -2.585, "structure_is_by_analogy": true}, {"formula": "Cm2O3", "space_group": "Ia-3", "share_of_atoms": 0.132, "formation_energy_eV_per_atom": -3.499, "structure_is_by_analogy": true}], "energy_above_that_mixture_meV_per_atom": -36}, "structure": {"cell": {"a": 12.713, "b": 5.771, "c": 7.663, "beta": 107.74}, "sites": [["Cm", "2a", 0, 0, 0], ["Cm", "4i", 0.3066, 0, 0.1444], ["Cm", "4i", 0.3119, 0, 0.6685], ["Tc", "4h", 0, 0.222, 0.5], ["O", "4i", 0.0004, 0, 0.6961], ["O", "4i", 0.4992, 0, 0.3303], ["O", "8j", 0.155, 0.2518, 0.0765], ["O", "8j", 0.1606, 0.2495, 0.58]], "relaxed_in": "r²SCAN", "before_relaxation": {"source": "a guess, made by putting other elements into another crystal's structure, with its cell estimated from like compounds, by learned potentials and a fit to DFT's volumes", "space_group": "C2/m", "cell": {"a": 12.684, "b": 5.757, "c": 7.716, "beta": 107.92}, "sites": [["Cm", "2a", 0, 0, 0], ["Cm", "4i", 0.3069, 0, 0.1433], ["Cm", "4i", 0.3138, 0, 0.6712], ["Tc", "4h", 0, 0.2146, 0.5], ["O", "4i", 0.0007, 0, 0.6986], ["O", "4i", 0.4989, 0, 0.3292], ["O", "8j", 0.1549, 0.2513, 0.0764], ["O", "8j", 0.1602, 0.2486, 0.5798]]}}, "notes_on_the_results": {"notes": ["Through its 6 O, Cm1 shares edges with 2 Cm, and corners with 8 Cm (Cm–O–Cm 120 to 122°) and 4 Tc. Through its 7 O, Cm2 shares edges with 7 Cm and 2 Tc, and corners with 3 Cm. Through its 7 O, Cm3 shares edges with 6 Cm and 2 Tc, and corners with 3 Cm and 2 Tc. Through its 6 O, Tc shares edges with 4 Cm and 2 Tc, and corners with 4 Cm.", "The formation energy is relative to antiferromagnetic distorted double hcp Cm, hcp Tc and O₂ molecules.", "The relaxed crystal is itself among the listed phases, one built by analogy with a form of Sm₅Tc₂O₁₂.", "Technetium and curium have no stable isotopes, so this crystal is radioactive.", "Without a U, the gap in r²SCAN of a compound with moments on an open d shell can be several times too narrow."]}, "run_times": {"relaxation_and_ground_state": ["r²SCAN single point (19 atoms, 36 k-points, spin-polarised): 98 s on 4 vCPUs (Intel Xeon).", "r²SCAN single point, 59 runs (spin-polarised): from 20 s (19 atoms, 72 k-points, light settings) to 4.7 min (19 atoms, 180 k-points) on 16 vCPUs (Intel Xeon), summing to 63 min.", "r²SCAN relaxation, 4 runs (spin-polarised): from 4.2 min (19 atoms, 135 k-points, 7 steps) to 12 min (38 atoms, 45 k-points, 7 steps) on 16 vCPUs (Intel Xeon), summing to 35 min.", "r²SCAN single point with band energies, 3 runs (38 atoms, spin-polarised): from 68 s (30 k-points, bands at 11 k-points) to 5.9 min (90 k-points, bands at 154 k-points) on 16 vCPUs (Intel Xeon), summing to 10 min.", "r²SCAN+SOC single point with band energies (38 atoms, 30 k-points, bands at 11 k-points): 25 min on 16 vCPUs (Intel Xeon).", "Together these used 36 vCPU-hours."]}}